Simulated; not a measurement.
{"formula": "Rb2SiTe2Se", "space_group": "C2/m", "property": "band gap", "method": {"name": "HSE06, without phonons or spin–orbit coupling, but for the values that name the coupling", "program": "dft", "known_error": "In our tests on 150 semiconductors to which it gave 1 to 4 eV, HSE06 missed the measured gap by 0.3 eV on average, and was up to about 1 eV too narrow in ionic ones."}, "notes": ["The change that spin–orbit coupling makes to the gap is from HSE06 made self-consistent with it.", "In our tests on 16 gaps under 4 eV, HSE06 with the coupling was 0.2 eV narrower than measured on average, and it can be 1 eV narrower in an ionic crystal.", "Coordinates of k are in the reciprocal axes of the conventional cell."], "structure": {"cell": {"a": 14.584, "b": 7.333, "c": 10.525, "beta": 126.12}, "sites": [["Rb", "4i", 0.0853, 0, 0.3548], ["Rb", "4i", 0.2902, 0, 0.1733], ["Si", "4i", 0.3897, 0, 0.8246], ["Te", "4i", 0.2001, 0, 0.7671], ["Te", "4i", 0.3981, 0, 0.5985], ["Se", "4g", 0, 0.2619, 0]], "relaxed_in": "r²SCAN+rVV10", "starting_structure": "a calculated one from the Open Quantum Materials Database"}, "values": {"band_gap_eV": 2.28, "gap_type": "direct", "valence_top_at": "zone-boundary point k = (1, 0, −0.5)", "conduction_bottom_at": "zone-boundary point k = (1, 0, −0.5)", "least_direct_gap_eV": 2.28, "band_gap_with_spin_orbit_eV": 2.19, "least_direct_gap_with_spin_orbit_eV": 2.19}, "ground_state": {"method": "r²SCAN+rVV10", "program": "dft", "energy_above_hull_meV_per_atom": 4, "band_gap_eV": 1.78, "band_gap_with_spin_orbit_eV": 1.69, "magnetic_order": "none"}, "run_times": {"this_property": ["HSE06 single point with band energies (12 atoms, 3×3×3 k-mesh, bands at 7 k-points): 14 s on 16 vCPUs (AMD EPYC).", "HSE06 single point (12 atoms, 12 k-points): 8 s on 16 vCPUs (AMD EPYC).", "HSE06+SOC single point (12 atoms, 12 k-points): 65 s on 16 vCPUs (AMD EPYC).", "Together these used 23 vCPU-minutes."]}}